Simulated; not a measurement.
{"title": "Infrared bands before and after a step. H₂O(g) → OH* + H*, at two bonded surface atoms (bare Ga and bare N) on GaN(10-10)", "sort": "dissociative adsorption", "process": "epitaxy on GaN from the vapour, or its doping, pretreatment or contamination", "equation": "H₂O(g) → OH* + H*", "surface": "GaN(10-10): the unreconstructed m-plane. It is clean. The site is two bonded surface atoms (Ga and N), which are bare. In the equation, * marks a group on the surface.", "molecules": ["water"], "series": [{"series": "dissociative adsorption, as the reaction changes (crystal: GaN; face: (10-10); cover of the other sites: none; at two bonded surface atoms (bare Ga and bare N))", "what_changes": "the reaction", "here": "H₂O(g) → OH* + H*"}, {"series": "dissociative adsorption, as the face changes (reaction: H₂O(g) → OH* + H*; crystal: GaN; cover of the other sites: none)", "what_changes": "the face", "here": "(10-10), at two bonded surface atoms (bare Ga and bare N)"}, {"series": "dissociative adsorption, as the crystal changes (reaction: H₂O(g) → OH* + H*; face: (10-10); cover of the other sites: none; site: two bonded surface atoms)", "what_changes": "the crystal", "here": "GaN, at two bonded surface atoms (bare Ga and bare N)"}, {"series": "dissociative adsorption, as the site changes (reaction: H₂O(g) → OH* + H*; crystal: GaN; face: (10-10); cover of the other sites: none)", "what_changes": "the site", "here": "at two bonded surface atoms (bare Ga and bare N)"}], "method": {"structures": "The slab has 6 atomic layers, and was built at the bulk's r²SCAN+rVV10 lattice constants. Its lowest two layers are held, as is the underside's ending of H. The top's reconstruction and cover were chosen, and weren't tested against others. A learned potential (or in a few steps a rule) proposed the step's product, and r²SCAN+rVV10 in our DFT code relaxed it and the surface before the step. Lower forms may exist. The periodic cell is 12.71 by 10.35 Å at 90°, with about 10 Å of vacuum along z. For this record each method relaxed all but the 48 held atoms again, in that same cell, by our quasi-Newton optimiser on VASP's forces, to 0.015 eV/Å unless a doubt says otherwise.", "dft": "Plane-wave PAW DFT in VASP 6.6.1, with a cutoff of 520 eV, a 2×2 mesh of k-points shifted from Γ by 0.5 and 0.5 of a step, Gaussian smearing of 0.02 eV, a dipole correction, and no spin unless a note says so. A value is r²SCAN+rVV10's unless it names another method.", "vibrations": "Each method's force constants are from central differences of its forces, at ±0.03 Å, or ±0.015 Å for an H on C, N, O, F or another H. Only the atoms whose positions are listed move: the added and the reacting groups, some other groups whose bond to H the step stretches, shortens or turns, and some of the atoms that hold them. The others are held in place, and atoms that a translation of the slab relates share their constants.", "bands": "A band gathers nearby modes with one assignment, and gives their summed intensity and their mean wavenumber, weighted by the intensities of r²SCAN+rVV10's modes. Another method's modes, and those with every moving H replaced by D, are matched by overlap, and left out where that is poor. Modes under 300 cm⁻¹ aren't given, nor the slab's own, nor most that are dark because like groups move out of phase. A band's coupling is the kinetic energy that the held neighbours would have as free masses, as a share of its own. It's stated from 4%, where the band is less sure, and the band is left out from 8%, or from 30% for a ligand's own motion. Some that are given still lie among the slab's own phonons, and would mix with them.", "assignments": "Our code makes the assignments, by each bond's share of the potential energy and the bends' kinetic energies. Shares are rough for bends, and for bonds in a ring or a bridge, so a name with a share under half is unsure too. “On” lists a group's bonded neighbours, and a dash says nothing of a bond's order. Symmetric and antisymmetric compare a bridge's bonds to like atoms, and otherwise the like bonds of the atom that is named first. A group is called hydrogen-bonded if its H points towards a C, N, O or F within 2.2 Å, and weakly so within 2.6 Å. Those limits are 2.3 and 2.9 Å for a heavier chalcogen or halogen, and 1.8 and 2.05 Å for a hydride. A force constant is the Cartesian one between the bond's two atoms, along the bond, and not a valence one.", "intensities": "An intensity is the usual double-harmonic one, per mole of cells, for only the named directions of the field. The normal one is from the slope of the whole cell's dipole, so it includes the slab's screening, and is that for a field in the vacuum. That slope is found from the forces in fields of ±0.1 V/Å. The in-plane one sums both directions, from PBEsol's Born charges by perturbation theory, with no dipole correction. These are rough on so few k-points, and what their sum misses zero by is taken off the slab's own heavy atoms. ", "anharmonicity": "“With anharmonicity” is an estimate for stretches of H, which takes each bond as a Morse oscillator whose exponent is from DFT's forces at ±0.06 Å, with one exponent for all of a carbon's H. It's rough for hydrogen-bonded groups."}, "known_errors": ["Against 31 measured bands of groups on semiconductors, r²SCAN+rVV10's wavenumbers (with anharmonicity for stretches of H, and otherwise harmonic) are a median 0.6% off, or 12 cm⁻¹, with 12 too high. 30 are within 6%, and the worst is 7% off. Of 23 differences of 20 cm⁻¹ or more between like bands, 23 have the right sign, and their median error is 30%. That passed our marks, which were a median of 2.5%, nine in ten within 6%, four signs in five, and differences to 50%.", "Intensities weren't checked on surfaces. In 21 measured bands of 8 small gases, r²SCAN+rVV10's are a median 18% off, and lie between 0.7 and 1.6 times the measured ones, which are themselves unsure by 10 to 20%.", "On 10 structures, letting one more shell of atoms move moved the bands above 1200 cm⁻¹ by a median of under 0.1% (at most 0.9%), and moved or split the lower ones by a median 0.7% (at most 7.4%). The former's intensities of over 10 km/mol changed by a median of under 1% (at most 87%).", "On 10 structures, a cutoff of 800 eV with finer grids (or on a metal a finer k-mesh and semicore shells) moved the bands above 1200 cm⁻¹ by a median 0.4% (at most 0.9%), and moved or split the lower ones by a median 0.2% (at most 2.1%). The former's intensities of over 10 km/mol changed by a median 3% (at most 25%).", "Wavenumbers are unscaled, and are for this one structure at rest, with its periodic images moving in phase. Overtones, Fermi resonances, line widths, temperature, other conformers and sites, and coupling to groups that are held are all left out."], "after_the_step": {"moving_atoms": "GaNH₂O", "modes_given": "9 of 15", "bands": [{"assignment": "O–H stretch of weakly hydrogen-bonded OH on Ga", "at": "O113", "modes": 1, "harmonic_per_cm": {"r²SCAN+rVV10": 3751, "rev-vdW-DF2": 3615, "PBEsol": 3618}, "with_anharmonicity_per_cm": 3562, "harmonic_with_D_per_cm": 2731, "normal_intensity_km_per_mol": {"r²SCAN+rVV10": 1.1, "rev-vdW-DF2": 0.9, "PBEsol": 0.3}, "in_plane_intensity_km_per_mol": {"PBEsol": 160}, "bond_Å": {"r²SCAN+rVV10": 0.965, "rev-vdW-DF2": 0.977, "PBEsol": 0.978}, "force_constant_eV_per_Å2": 48.6, "hydrogen_bond": "2.59 Å from H to N"}, {"assignment": "N–H stretch of NH on three Ga", "at": "N6", "modes": 1, "harmonic_per_cm": {"r²SCAN+rVV10": 3418, "rev-vdW-DF2": 3322, "PBEsol": 3355}, "with_anharmonicity_per_cm": 3259, "harmonic_with_D_per_cm": 2497, "normal_intensity_km_per_mol": {"r²SCAN+rVV10": 4.7, "rev-vdW-DF2": 4.5, "PBEsol": 6.0}, "in_plane_intensity_km_per_mol": {"PBEsol": 0.4}, "bond_Å": {"r²SCAN+rVV10": 1.022, "rev-vdW-DF2": 1.031, "PBEsol": 1.031}, "force_constant_eV_per_Å2": 39.3}, {"assignment": "bend of NH on three Ga", "at": "N6", "modes": 2, "harmonic_per_cm": {"r²SCAN+rVV10": 940, "rev-vdW-DF2": 926, "PBEsol": 919}, "range_per_cm": [934, 948], "by_field_per_cm": {"normal": 948, "in_plane": 940}, "harmonic_with_D_per_cm": 735, "normal_intensity_km_per_mol": {"r²SCAN+rVV10": 14, "rev-vdW-DF2": 15, "PBEsol": 20}, "in_plane_intensity_km_per_mol": {"PBEsol": 210}}, {"assignment": "bend of OH on Ga", "at": "O113", "modes": 1, "harmonic_per_cm": {"r²SCAN+rVV10": 875, "rev-vdW-DF2": 875, "PBEsol": 880}, "harmonic_with_D_per_cm": 627, "normal_intensity_km_per_mol": {"r²SCAN+rVV10": 56, "rev-vdW-DF2": 49, "PBEsol": 45}, "in_plane_intensity_km_per_mol": {"PBEsol": 150}}, {"assignment": "Ga–O stretch of OH on Ga", "at": "O113", "modes": 1, "harmonic_per_cm": {"r²SCAN+rVV10": 663, "rev-vdW-DF2": 634, "PBEsol": 646}, "harmonic_with_D_per_cm": 676, "normal_intensity_km_per_mol": {"r²SCAN+rVV10": 30, "rev-vdW-DF2": 27, "PBEsol": 27}, "in_plane_intensity_km_per_mol": {"PBEsol": 10}, "bond_Å": {"r²SCAN+rVV10": 1.805, "rev-vdW-DF2": 1.816, "PBEsol": 1.803}, "force_constant_eV_per_Å2": 18.7}, {"assignment": "antisymmetric Ga–N stretch of NH on three Ga", "at": "N6", "coupling_percent": 7, "modes": 2, "harmonic_per_cm": {"r²SCAN+rVV10": 589, "rev-vdW-DF2": 572, "PBEsol": 572}, "harmonic_with_D_per_cm": 538, "normal_intensity_km_per_mol": {"r²SCAN+rVV10": 0.6, "rev-vdW-DF2": 0.5, "PBEsol": 0.4}, "in_plane_intensity_km_per_mol": {"PBEsol": 580}, "bond_Å": {"r²SCAN+rVV10": 1.946, "rev-vdW-DF2": 1.952, "PBEsol": 1.946}, "force_constant_eV_per_Å2": 8.9}, {"assignment": "torsion of OH on Ga", "at": "O113", "modes": 1, "harmonic_per_cm": {"r²SCAN+rVV10": 438, "rev-vdW-DF2": 438, "PBEsol": 456}, "harmonic_with_D_per_cm": 318, "normal_intensity_km_per_mol": {"r²SCAN+rVV10": 0.0, "rev-vdW-DF2": 0.0, "PBEsol": 0.0}, "in_plane_intensity_km_per_mol": {"PBEsol": 110}}], "strongest_left_out_for_their_coupling": ["symmetric Ga–N stretch of NH on three Ga"], "agreement": "rev-vdW-DF2's wavenumbers lie a mean 2.2% below r²SCAN+rVV10's, and it agrees on the order of 3 of 3 pairs of bands 20 to 200 cm⁻¹ apart. PBEsol's wavenumbers lie a mean 1.2% below r²SCAN+rVV10's, and it agrees on the order of 3 of 3 pairs of bands 20 to 200 cm⁻¹ apart.", "positions_Å": "Ga2 4.77 2.53 12.71; N6 4.77 4.49 12.64; O113 4.76 2.09 14.46; H114 4.77 4.76 13.62; H115 4.77 1.12 14.55"}, "difference_spectrum": {"about": "r²SCAN+rVV10's harmonic spectrum of the moving groups alone, after the step less before, for a field along the normal, with Gaussian lines 20 cm⁻¹ wide at half height. These are its largest peaks above 1010 cm⁻¹ that come from the bands given, each as the km/mol of one line of the same height. A band that only shifts makes a loss beside a gain, though one of the two can be too low or too weak to be listed. Gases aren't included. Nor are any groups that were held, whose intensities can change by as much or more, as an adsorbate screens or turns them.", "peaks": [{"per_cm": 3751, "gain": 1.1, "mostly": "O–H stretch of weakly hydrogen-bonded OH on Ga"}, {"per_cm": 3418, "gain": 4.7, "mostly": "N–H stretch of NH on three Ga"}]}, "notes": ["No bands were calculated before the step, where the reacting site has only bare atoms."], "run_times": ["r²SCAN+rVV10 relaxation in VASP, after a rough warm-up in PBEsol (115 atoms): 1,609 s on 32 vCPUs (Intel Xeon).", "r²SCAN+rVV10 force constants and dipole derivatives by finite differences in VASP, after a rough warm-up in PBEsol, 3 runs (115 atoms): 4,015 to 8,269 s each on 32 vCPUs (AMD EPYC).", "r²SCAN+rVV10 forces in two fields along the normal in VASP, after a rough warm-up in PBEsol (115 atoms): 2,019 s on 32 vCPUs (Intel Xeon).", "rev-vdW-DF2 relaxation in VASP, after a rough warm-up in PBEsol (115 atoms): 1,561 s on 32 vCPUs (AMD EPYC).", "rev-vdW-DF2 force constants and dipole derivatives by finite differences in VASP, after a rough warm-up in PBEsol, 2 runs (115 atoms): 1,472 to 6,241 s each on 32 vCPUs (AMD EPYC).", "rev-vdW-DF2 forces in two fields along the normal in VASP, after a rough warm-up in PBEsol (115 atoms): 1,255 s on 32 vCPUs (AMD EPYC).", "PBEsol relaxation in VASP, after a rough warm-up in PBEsol (115 atoms): 800 s on 32 vCPUs (Intel Xeon).", "PBEsol force constants and dipole derivatives by finite differences in VASP, after a rough warm-up in PBEsol (115 atoms): 6,851 s on 32 vCPUs (AMD EPYC).", "PBEsol Born charges by perturbation theory in VASP, after a rough warm-up in PBEsol (115 atoms): 7,964 s on 32 vCPUs (AMD EPYC).", "PBEsol forces in two fields along the normal in VASP, after a rough warm-up in PBEsol (115 atoms): 931 s on 32 vCPUs (AMD EPYC)."]}